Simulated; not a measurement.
{"formula": "Sc2WC2", "space_group": "C2/c", "property": "relaxed structure and formation energy", "method": {"name": "r²SCAN", "program": "dft", "known_error": "On alloys and other crystals with few anions or none in our tests, it missed measured formation enthalpies by 0.05 eV per atom and volumes by 1.5% on average. Its competing phases and elements may have used any of our builds. Put on one zero, their energies agreed within 0.13 meV per atom in nine of ten, but about one magnetic run in fifty ended in another state."}, "notes": ["A learned potential took the relaxation's first steps, and DFT finished it. No distortion of lower symmetry was looked for, except any that an order of spins or orbitals brings, so the crystal may be unstable against one.", "The values with spin–orbit coupling rest on a further run, with no atom moved. All the others leave it out.", "The hull is built from a list of measured and predicted phases of these elements, in the same method. Most of those were relaxed by a learned potential and then loosely by DFT, which in a few left the potential's cell as it was.", "In our tests the cohesive energies of 22 transition metals missed by 0.4 eV per atom on average, and a compound carries its elements' errors in proportion.", "The states at the Fermi level are averaged over about 0.1 eV.", "A label such as Sc1 counts that element's sites, in the structure's order.", "The formation energy is relative to hcp Sc (ferromagnetic in r²SCAN, unlike the real metal; the moments lower that metal by about 40 meV per Sc atom), bcc W and graphite.", "Our list of phases has no other structure of this formula, so none was compared."], "structure": {"cell": {"a": 5.47, "b": 9.742, "c": 5.487, "beta": 106.88}, "sites": [["Sc", "4e", 0, 0.0844, 0.25], ["Sc", "4e", 0, 0.7614, 0.25], ["W", "4e", 0, 0.4503, 0.25], ["C", "8f", 0.2296, 0.418, 0.9992]], "relaxed_in": "r²SCAN", "before_relaxation": {"source": "a calculated one from the Alexandria database", "space_group": "C2/c", "cell": {"a": 5.492, "b": 9.769, "c": 5.504, "beta": 106.99}, "sites": [["Sc", "4e", 0, 0.0846, 0.25], ["Sc", "4e", 0, 0.761, 0.25], ["W", "4e", 0, 0.4498, 0.25], ["C", "8f", 0.2304, 0.4174, 0.9999]]}}, "values": {"formation_energy_eV_per_atom": -0.574, "energy_above_hull_meV_per_atom": 0, "cohesive_energy_eV_per_atom": 6.82, "band_gap_eV": 0.0, "states_at_fermi_level_per_eV_per_atom": 0.39, "unenhanced_sommerfeld_coefficient_mJ_per_K2_per_mol_of_atoms": 0.93, "density_g_per_cm3": 7.07, "volume_Å3_per_atom": 13.99, "magnetic_order": "none", "formation_energy_with_spin_orbit_eV_per_atom": -0.564, "band_gap_with_spin_orbit_eV": 0.0, "states_at_fermi_level_with_spin_orbit_per_eV_per_atom": 0.4, "dimensions_of_bonding": 3, "is_polar": false, "nearest_neighbours_Å": {"W–C": 2.02, "Sc–C": 2.29}, "neighbours": {"Sc1": "4 C (2 at 2.29 and 2 at 2.35 Å), 5 W (2 at 3.03, 2 at 3.28 and 1 at 3.56 Å) and 7 Sc at 3.13 to 3.23 Å", "Sc2": "4 C (2 at 2.29 and 2 at 2.35 Å), 5 W (1 at 3.03, 2 at 3.30 and 2 at 3.43 Å) and 7 Sc at 3.13 to 3.27 Å", "W": "4 C (2 at 2.02 and 2 at 2.14 Å), 2 W at 2.91 Å and 10 Sc at 3.03 to 3.56 Å", "C": "2 W at 2.02 and 2.14 Å and 4 Sc (2 at 2.29 and 2 at 2.35 Å)"}, "lowest_mixture_of_other_formulas": [{"formula": "Sc4C3", "space_group": "I-43d", "share_of_atoms": 0.467, "formation_energy_eV_per_atom": -0.641, "structure_is_from": "the Materials Project"}, {"formula": "Sc2W2C3", "space_group": "C2/m", "share_of_atoms": 0.467, "formation_energy_eV_per_atom": -0.507, "structure_is_from": "OQMD"}, {"formula": "W", "share_of_atoms": 0.067}], "energy_above_that_mixture_meV_per_atom": -38}, "notes_on_the_results": {"notes": ["Through its 4 C, Sc1 shares edges with 3 Sc and 2 W, and corners with 6 Sc (Sc–C–Sc 86 to 174°) and 4 W. Through its 4 C, Sc2 shares edges with 3 Sc and 1 W, and corners with 6 Sc (Sc–C–Sc 86 to 174°) and 6 W. Through its 4 C, W shares edges with 3 Sc and 2 W, and corners with 10 Sc.", "The relaxed crystal is itself among the listed phases, one from Alexandria.", "No lower state came from starting with parallel spins."]}, "run_times": {"relaxation_and_ground_state": ["The learned potential PET-MAD, first guess at the structure, which DFT may not use (10 atoms): 11 s on 4 vCPUs (Intel Xeon).", "r²SCAN single point, 4 runs (10 atoms): from 8 s (80 k-points, spin-polarised) to 26 s (294 k-points, spin-polarised, light settings) on 4 vCPUs, summing to 71 s.", "r²SCAN single point (10 atoms, 648 k-points): 13 s on 16 vCPUs (AMD EPYC).", "r²SCAN relaxation (10 atoms, 288 k-points, 6 steps): 11 s on 16 vCPUs (AMD EPYC).", "r²SCAN single point with band energies (10 atoms, 288 k-points, bands at 452 k-points): 51 s on 4 vCPUs (AMD EPYC).", "r²SCAN single point with density of states (10 atoms, 135 k-points, 1,080-point k-mesh for the density of states): 16 s on 4 vCPUs (AMD EPYC).", "r²SCAN+SOC single point with density of states (10 atoms, 135 k-points, 1,080-point k-mesh for the density of states): 3 s on one H100 GPU.", "Together these used 16 vCPU-minutes and 3 s of an H100."]}}